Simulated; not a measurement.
{"formula": "LaPdAl2", "space_group": "Cmcm", "property": "surface energy and work function", "of": {"face": "(1 0 0)", "termination": "LaPdAl2, with LaPdAl2 at 2.13 Å beneath it as cut"}, "method": {"name": "r²SCAN on a slab", "program": "dft", "known_error": "In our r²SCAN tests, work functions were 0.2 eV too low on average and up to 0.7 (37 faces of 16 crystals), and five elements' mean surface energies within 21% of measurement; compounds' are untested."}, "notes": ["The surface stress is rough: in our test on one face of a metal, it went from 0.8 to 1.9 N/m with the mesh and the thickness.", "The cut breaks 19.8 La–Al (3.32 to 3.60 Å), 9.9 Pd–Al (2.58 Å), 4.9 Al–Al (2.92 Å) and 4.9 La–Pd (3.36 Å) bonds per nm², for the two new faces together.", "The slab is bare and stoichiometric. A learned potential (PET-OMat) chose its cut and starting positions, from which r²SCAN relaxed it. A reconstruction may have been missed, and no other thickness was tried."], "structure": {"cell": {"a": 4.255, "b": 11.4, "c": 7.091}, "sites": [["La", "4c", 0, 0.0551, 0.25], ["Pd", "4c", 0, 0.7832, 0.25], ["Al", "8f", 0, 0.3299, 0.0579]], "relaxed_in": "r²SCAN", "starting_structure": "a calculated one from the Alexandria database", "slab": {"atoms": 40, "thickness_A": 10.6, "surface_cell": {"a": 7.09, "b": 11.4, "gamma": 90.0}}}, "values": {"surface_energy_J_per_m2": 1.42, "work_function_eV": 4.0, "tensile_surface_stress_averaged_over_directions_N_per_m": 1.6, "outer_atoms_move_out_from_slab_middle_A": {"La": -0.12, "Pd": -0.07, "Al": 0.03}}, "ground_state": {"method": "r²SCAN", "program": "dft", "energy_above_hull_meV_per_atom": 5, "magnetic_order": "none"}, "run_times": {"this_property": ["The learned potential PET-OMat, first guess at the structure, which DFT may not use (8 atoms): 9 s on 4 vCPUs (AMD EPYC).", "The learned potential PET-OMat, screening and relaxations of candidate slabs, 3 runs (at most 112 atoms): from 29 s (1 face) to 2.1 min (13 faces) on 16 vCPUs (Intel Xeon), summing to 3.2 min.", "r²SCAN relaxation in a fixed cell, 3 runs (cell with vacuum): from 50 s (24 atoms, 54 k-points, 5 steps) to 56 s (16 atoms, 81 k-points, 5 steps) on 16 vCPUs (Intel Xeon), summing to 2.6 min.", "r²SCAN single point, 6 runs: from 9 s (8 atoms, 1,690 k-points) to 24 s (40 atoms, 40 k-points, cell with vacuum) on 16 vCPUs (AMD EPYC), summing to 97 s.", "Together these used 2.0 vCPU-hours.", "These runs were for 3 cuts of its faces together."]}}